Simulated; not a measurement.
{"formula": "RbAgBiF5", "space_group": "C2/c", "property": "refractive index and optical absorption", "method": {"name": "r²SCAN with spin–orbit coupling, by independent particles, with the shift that would give HSE06's gap without the coupling, and without excitons, local fields or phonons", "program": "dft", "known_error": "In our tests it missed 15 measured gaps of compounds of Tl, Pb or Bi by 0.4 eV on average, mostly too low, and eight refractive indices were 4% too high."}, "notes": ["Each transition is smeared by 0.1 eV, which limits how well an onset is placed.", "The remaining notes are on the crystal's structure and ground state.", "r²SCAN puts Cu's and Ag's filled d levels too high, so such a compound's gap is typically 1 to 2 eV too narrow, and can close.", "With spin–orbit coupling a gap in r²SCAN is usually too narrow, so it needn't be nearer the real one than the gap without."], "structure": {"cell": {"a": 7.11, "b": 11.017, "c": 8.31, "beta": 103.07}, "sites": [["Rb", "4e", 0, 0.3483, 0.25], ["Ag", "4e", 0, 0.664, 0.25], ["Bi", "4a", 0, 0, 0], ["F", "4e", 0, 0.0879, 0.25], ["F", "8f", 0.1088, 0.1808, 0.6044], ["F", "8f", 0.1883, 0.4431, 0.9672]], "relaxed_in": "r²SCAN", "starting_structure": "a calculated one from the Alexandria database"}, "values": {"refractive_index_at_long_wavelengths": 1.62, "electronic_permittivity": 2.62, "refractive_index_at_589_nm": 1.65, "refractive_index_at_589_nm_by_polarisation": {"at 21° from c": 1.62, "at 34° from a": 1.66, "along b": 1.66}, "birefringence_at_long_wavelengths": 0.038, "birefringence_at_589_nm": 0.042, "abbe_number": 29, "onset_of_direct_absorption_at_1_per_μm_eV": 4.37, "onset_above_band_gap_eV": 0.17, "onset_of_direct_absorption_at_10_per_μm_eV": 4.7, "direct_absorption_at_589_nm_per_μm": 0, "efficiency_of_an_ideal_solar_cell_0.5_μm_thick_by_direct_absorption_percent": 0.0}, "ground_state": {"method": "r²SCAN", "program": "dft", "energy_above_hull_meV_per_atom": 92, "magnetic_order": "none"}, "notes_on_the_results": {"notes": ["Every transition is moved up by 1.22 eV, which without the coupling would make the least direct gap 4.75 eV, as in HSE06. The coupling narrows r²SCAN's least direct gap by 0.37 eV, to 3.15 eV, which the shift makes 4.37 eV. It narrows r²SCAN's band gap by 0.36 eV, and the same change turns the 4.56 eV in HSE06 into 4.20 eV.", "All polarisations reach 1 per μm together, at 4.37 eV.", "Up to 11 eV, the mean ε₂, smoothed by 0.1 eV, has peaks of 1.2 at 4.9 eV, 1.6 at 6.0 eV, 2.6 at 8.6 eV and 1.8 at 9.7 eV.", "Without the coupling, by the same functional and shift, absorption would reach 1 per μm at 4.84 eV, which is 0.28 eV above its band gap of 4.56 eV; the spread between polarisations would be 0.37 eV; the index at 589 nm would be 1.62; the Abbe number would be 36.8; a film's efficiency would be 0.0%.", "HSE06's own gap with the coupling is 4.09 eV, where this spectrum takes 4.20."]}, "run_times": {"this_property": ["r²SCAN single point (16 atoms, 30 k-points): 9 s on 4 vCPUs (Intel Xeon).", "HSE06 single point with band energies (16 atoms, 18 k-points, bands at 4 k-points): 17 s on 16 vCPUs (Intel Xeon).", "r²SCAN+SOC single point with band energies (16 atoms, 30 k-points, with a search for the band edges over many further k-points): 32 s on 16 vCPUs (Intel Xeon).", "r²SCAN+SOC single point with independent-particle optics (16 atoms, 30 k-points, 810-point k-mesh for the optics, 280 bands): 11 min on 16 vCPUs (Intel Xeon).", "r²SCAN single point with independent-particle optics (16 atoms, 30 k-points, 810-point k-mesh for the optics, 140 bands): 69 s on 16 vCPUs (Intel Xeon).", "r²SCAN single point with independent-particle optics (16 atoms, 63 k-points, 140 bands, k·p interpolation between the k-points): 71 s on 4 vCPUs (Intel Xeon).", "Together these used 3.7 vCPU-hours."]}}